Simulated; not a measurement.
{"formula": "SmCoB5O10", "space_group": "P2_1/c", "property": "electric field gradients and quadrupole couplings", "method": {"name": "r²SCAN+U (U = 2.3 eV on Co)", "program": "our DFT code", "known_error": "In our tests on 74 crystals, none a known magnet or with a U, 83 quadrupole couplings lay typically 10% from the measured ones, but small ones can be far off, and in four salts with nearly degenerate d orbitals Fe's Mössbauer splittings were mostly 1.6 to 3 times too large."}, "notes": ["The gradients are for atoms at rest. Vzz is the tensor's principal value of largest size. A coupling is the size of eQVzz/h, for the isotope's tabulated quadrupole moment Q (Stone, IAEA, INDC(NDS)-0833, 2021). A site's number counts its element's sites in the structure's order.", "The gradients are those of the magnetic state, whose order, uneven filling of the orbitals or slight distortion can give a site a gradient or an asymmetry that the structure's symmetry forbids. Where it makes a site's atoms differ, the largest is given. An NQR line leaves out the hyperfine field of that order, which would split it.", "Any hyperfine field from the 4f moments of Sm is left out.", "The remaining notes are on the crystal's structure and ground state.", "Sm is calculated as trivalent, with its 4f electrons held in the core, so their moment and levels are left out. Its PAW file is pslibrary's, regenerated with an added f projector that was set by agreement with VASP.", "Sm's empty 4f level may really lie below the conduction band, and narrow the gap.", "In our tests on oxides, the gap in r²SCAN with a U missed measured ones by 0.5 eV on average, and was about as often too wide as too narrow.", "r²SCAN+U can choose the wrong magnetic order, or give one to a crystal that really has none."], "caution": "Some of these results are doubtful; see the notes after them.", "values": {"sites": {"Sm": {"Vzz_1e21_V_per_m2": null}, "Co": {"Vzz_1e21_V_per_m2": 7.71, "asymmetry": 0.79, "isotope": "59Co", "quadrupole_coupling_size_MHz": 78.3, "highest_NQR_line_MHz": 15.7}, "B1": {"Vzz_1e21_V_per_m2": 0.24, "asymmetry": 0.04, "Vzz_axis": "at 46° to its shortest bond (to O)", "isotope": "11B", "quadrupole_coupling_size_MHz": 0.235, "highest_NQR_line_MHz": 0.117}, "B2": {"Vzz_1e21_V_per_m2": 2.53, "asymmetry": 0.35, "Vzz_axis": "at 88° to its shortest bond (to O)", "isotope": "11B", "quadrupole_coupling_size_MHz": 2.48, "highest_NQR_line_MHz": 1.27}, "B3": {"Vzz_1e21_V_per_m2": -0.39, "asymmetry": 0.64, "Vzz_axis": "at 17° to its shortest bond (to O)", "isotope": "11B", "quadrupole_coupling_size_MHz": 0.38, "highest_NQR_line_MHz": 0.203}, "B4": {"Vzz_1e21_V_per_m2": 0.3, "asymmetry": 0.68, "Vzz_axis": "at 87° to its shortest bond (to O)", "isotope": "11B", "quadrupole_coupling_size_MHz": 0.294, "highest_NQR_line_MHz": 0.158}, "B5": {"Vzz_1e21_V_per_m2": 2.62, "asymmetry": 0.16, "Vzz_axis": "at 90° to its shortest bond (to O)", "isotope": "11B", "quadrupole_coupling_size_MHz": 2.57, "highest_NQR_line_MHz": 1.29}, "O1": {"Vzz_1e21_V_per_m2": 8.38, "asymmetry": 0.32, "isotope": "17O", "quadrupole_coupling_size_MHz": 5.18, "highest_NQR_line_MHz": 1.52}, "O2": {"Vzz_1e21_V_per_m2": 8.17, "asymmetry": 0.64, "isotope": "17O", "quadrupole_coupling_size_MHz": 5.06, "highest_NQR_line_MHz": 1.42}, "O3": {"Vzz_1e21_V_per_m2": 5.34, "asymmetry": 1.0, "isotope": "17O", "quadrupole_coupling_size_MHz": 3.3, "highest_NQR_line_MHz": 0.874}, "O4": {"Vzz_1e21_V_per_m2": 7.71, "asymmetry": 0.57, "isotope": "17O", "quadrupole_coupling_size_MHz": 4.77, "highest_NQR_line_MHz": 1.35}, "O5": {"Vzz_1e21_V_per_m2": -7.96, "asymmetry": 0.94, "isotope": "17O", "quadrupole_coupling_size_MHz": 4.93, "highest_NQR_line_MHz": 1.32}, "O6": {"Vzz_1e21_V_per_m2": -7.47, "asymmetry": 0.96, "isotope": "17O", "quadrupole_coupling_size_MHz": 4.62, "highest_NQR_line_MHz": 1.23}, "O7": {"Vzz_1e21_V_per_m2": 7.5, "asymmetry": 0.49, "isotope": "17O", "quadrupole_coupling_size_MHz": 4.64, "highest_NQR_line_MHz": 1.33}, "O8": {"Vzz_1e21_V_per_m2": 8.25, "asymmetry": 0.47, "isotope": "17O", "quadrupole_coupling_size_MHz": 5.1, "highest_NQR_line_MHz": 1.47}, "O9": {"Vzz_1e21_V_per_m2": -5.65, "asymmetry": 0.69, "isotope": "17O", "quadrupole_coupling_size_MHz": 3.5, "highest_NQR_line_MHz": 0.974}, "O10": {"Vzz_1e21_V_per_m2": -9.96, "asymmetry": 0.69, "isotope": "17O", "quadrupole_coupling_size_MHz": 6.17, "highest_NQR_line_MHz": 1.72}}}, "structure": {"cell": {"a": 8.628, "b": 7.606, "c": 12.416, "beta": 130.79}, "sites": [["Sm", "4e", 0.0531, 0.1863, 0.2359], ["Co", "4e", 0.4709, 0.5912, 0.8727], ["B", "4e", 0.0903, 0.6727, 0.6074], ["B", "4e", 0.1545, 0.596, 0.0002], ["B", "4e", 0.2725, 0.0332, 0.0526], ["B", "4e", 0.3489, 0.5788, 0.2622], ["B", "4e", 0.4819, 0.1862, 0.913], ["O", "4e", 0.0273, 0.7243, 0.9857], ["O", "4e", 0.0894, 0.1077, 0.9147], ["O", "4e", 0.1161, 0.5449, 0.8814], ["O", "4e", 0.207, 0.716, 0.2368], ["O", "4e", 0.2273, 0.5232, 0.6442], ["O", "4e", 0.3159, 0.5342, 0.1321], ["O", "4e", 0.3185, 0.085, 0.8081], ["O", "4e", 0.3225, 0.6269, 0.5091], ["O", "4e", 0.428, 0.1526, 0.4288], ["O", "4e", 0.4463, 0.1506, 0.1312]], "relaxed_in": "r²SCAN+U (U = 2.3 eV on Co)", "starting_structure": "a measured one from the Crystallography Open Database"}, "ground_state": {"method": "r²SCAN+U", "program": "our DFT code", "energy_above_hull_meV_per_atom": 0, "magnetic_order_without_4f_moments": "ferromagnetic", "kind_of_order_is_decided_in_this_method": false}, "notes_on_the_results": {"notes": ["In 10²¹ V/m², Vzz comes out as −20.7 (asymmetry 0.28) at Sm. That isn't given as a value, since the 4f electrons are frozen as a round shell, which leaves out their own gradient.", "By Löwdin's projections, B2's p orbital along the axis of Vzz holds 0.53 electrons, and the two across it 0.63 each on average; B3's p orbital along the axis of Vzz holds 0.59 electrons, and the two across it 0.58 each on average; B5's p orbital along the axis of Vzz holds 0.52 electrons, and the two across it 0.63 each on average. These counts move charge from anions to cations, so they compare only between sites with like neighbours, and to about 0.03 electron. In our tests an imbalance of under 0.2 electron followed the gradient poorly.", "Where the asymmetry is near 1, Vzz's sign and axis say little.", "The remaining notes are on the crystal's structure and ground state.", "The magnetic order is undecided, since the lowest states are too close to rank with confidence.", "The electrons with a U may settle in several states, and this is the lowest that a search found in this cell."]}, "run_times": {"this_property": ["Our DFT code, r²SCAN+U single point with electric field gradients (68 atoms, 75 k-points, spin-polarised): 2.7 min on 16 vCPUs (AMD EPYC).", "Our DFT code, r²SCAN+U single point (68 atoms, 75 k-points, spin-polarised): 2.5 min on 16 vCPUs (AMD EPYC).", "Together these used 84 vCPU-minutes."]}}